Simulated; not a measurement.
{"fragment": "AlH(CH3)", "formula": "AlCH4", "covered_by": "PF3*, 3 in the cell, or 3.3 a nm²", "face": "CoAl(110)", "about": "Part of a network of reactions for the thermal atomic layer deposition of CoAl on itself. The slab was cut from the crystal at rev-vdW-DF2's lattice (a = 2.839 Å), and is 6.2 Å thick, with its lowest 50% of atoms held and Al and Co outermost. It's the face that NiAl and RhAl have lowest in rev-vdW-DF2, and its surface energy is 5% above that of CoAl's own lowest, (210), at the middle of the film's range of chemical potentials. In rev-vdW-DF2's tests of this slab with Cl, CO and an adatom, a finer k-mesh than the energies' moved an energy of adsorption by up to 0.02 eV (0.8%), a wider cell (where the site was the same) by 0.006 eV (0.3%), and more held layers by 0.04 eV (1.9%), where the percentages are of those energies' mean size. The clean slab has no moment in rev-vdW-DF2, but r²SCAN+rVV10 has a magnetic state that is 41 meV an atom lower, which isn't used.", "method": "Plane-wave PAW DFT in our DFT code. rev-vdW-DF2 made the structures and vibrations, from starts that learned potentials proposed, and r²SCAN+rVV10, optB88-vdW and RPBE are single points on those structures. optB88-vdW is close kin to rev-vdW-DF2, so their agreement shows little. RPBE has no dispersion, so it binds large fragments too weakly, to the slab and to each other. A star marks what is adsorbed. Energies are electronic, with no zero-point energy unless they say so. PET-MAD ran with D3 dispersion. The slab is Al32Co32, with its lowest 32 atoms held, in a cell of 0.91 nm² by 22.5 Å, with a dipole correction. Its k-mesh is 2×2 shifted for structures and 3×3 shifted for energies, which are extrapolated from a Gaussian smearing of 0.2 eV. Each energy had a search for lower electronic states. rev-vdW-DF2's also tested for a magnet, and the other methods have spin only where it found one. In a bond or a structure the slab's atoms are marked (s) and the layer's (l), and z is from the slab's highest atom under the layer alone. Atoms count as bonded within 1.22 times the sum of their covalent radii plus 0.1 Å, and hollows of different stacking aren't told apart. Wavenumbers are with the slab held still, so by the reduced mass the stretch of a bond to one of its atoms is too low, by up to about half where that atom is much the lighter. The layer is held still too, so the stretch of a heavy atom's bond to one of its light atoms can be several times too low. The layer's copies are spectators, and whatever the equation names is added to them. Every structure has that same count, which stay whole on the slab but are arranged anew, and its energy is taken against the layer alone, as its own search arranged it, which needn't be the lowest way. What is added can squeeze the spectators into the rest of a small cell, which can cost more than on a wide face at this coverage. Only a metal atom that is added, bare or in a complex, may bond to spectators, and not if one of its ligands is their like. Any other bond to one counts as another species, and so as another step. Whether such a layer would form, or last at a process's temperature, isn't tested here.", "the_layer_alone_in_rev-vdW-DF2": {"copies_by_their_bonds": {"P to 1 Co": 3}}, "known_errors": ["Against 9 binding energies of H, O and small molecules on Ru, Rh and Ir, derived from measurements, the mean absolute error was 0.33 eV (29% of the mean size) in rev-vdW-DF2, 0.49 (43%) in r²SCAN+rVV10, 0.33 (29%) in optB88-vdW and 0.29 (25%) in RPBE. In rev-vdW-DF2, all of them were too strong. RPBE's error is mostly that of NH₃ and two alkanes, which it binds too weakly or not at all. In rev-vdW-DF2, 7 differences between them of over 0.2 eV (0.61 on average) were 25% off, and 100% had the right sign. So rev-vdW-DF2 missed our pass mark (0.2 eV and 25%, with differences under 50% off and 85% right in sign). Trends between faces are barely tested. No measured case had a halogen, a precursor or a large ligand, or was on Mo or a compound.", "In all 26 whole reactions that were checked against tabulated enthalpies (of metal halides, carbonyls and RuO₄), all four methods put the way from the gaseous precursor to the film too far uphill, by a mean 1.6 to 1.9 eV a molecule (47% to 57% of the mean size). Their spread doesn't show this error, and how it's shared among the steps is unknown.", "That check is of clean faces. Among spectators only two values were checked, water's binding among O on Ru and CO's barrier to burning among O on Rh (with 0.44 of a layer, against the measured 0.5), and the mean absolute error was 0.18 eV (20% of the mean size) in rev-vdW-DF2, 0.33 (37%) in r²SCAN+rVV10, 0.18 (21%) in optB88-vdW and 0.27 (30%) in RPBE. These are too few for a pass.", "A lower arrangement may exist. A fragment that is no step's reactant has seldom had such a start.", "Of 161 random states and tops on covered faces, a search twice as long from another seed found one lower by over 0.1 eV for 29 (18%), by 1.12 eV at most, and only a higher one for 25. It found one for 1 of the 2 that had none.", "In 14 random cases with no spin in the narrower cells, VASP's r²SCAN+rVV10 gave the saddles' heights over their two ends within 0.008 eV of this program's on average (1.0% of their mean size), and 0.04 eV at worst."], "search": "The learned potential PET-MAD relaxed 64 starts, and then 32 changes to the lowest. Some were set aside, as a spectator broke up (13 starts); it broke up (3 starts). Another learned potential relaxed the lowest again. DFT relaxed 4 of the proposed structures.", "reaction": "Al(solid) + CH4(g) → AlH(CH3)*", "its_energy_eV": {"covered": {"rev-vdW-DF2": -1.65, "r²SCAN+rVV10": -1.86, "optB88-vdW": -1.72, "RPBE": -1.02, "range": "0.84 eV, 54% of their mean size (0.21 eV without RPBE)", "signs": "agree"}, "clean": {"rev-vdW-DF2": -1.55, "r²SCAN+rVV10": -1.77, "optB88-vdW": -1.58, "RPBE": -1.12}}, "rise_from_the_clean_face_eV": {"rev-vdW-DF2": -0.1, "r²SCAN+rVV10": -0.09, "optB88-vdW": -0.14, "RPBE": 0.1, "range": "0.24 eV, 223% of their mean size (0.05 eV without RPBE)", "signs": "differ, but only by RPBE's"}, "in_rev-vdW-DF2": {"bonded": "Al to 2 Al and 2 Co; H to 1 Co", "bonded_on_the_clean_face": "Al to 2 Al and 2 Co; H to 1 Co", "bonds_to_the_slab_Å": {"Al1–Co(s)": [2.35, 2.4], "Al1–Al(s)": [2.82, 2.82], "H6–Co(s)": [1.53]}, "own_bonds_Å": {"Al1–C2": 1.95, "C2–H3": 1.1, "C2–H4": 1.1, "C2–H5": 1.1}, "bader_charge_e": 0.79, "bader_charges_e": {"Al1": 1.79, "C2": -0.73, "H3": 0.02, "H4": 0.02, "H5": 0.03, "H6": -0.34}, "work_function_eV": {"the_layer_alone": 5.49, "with_it": 5.2}, "wavenumbers_cm-1": "87 97 152 174 182 231 243 487 645 649 661 1174 1391 1394 1775 2938 3017 3027", "to_the_nearest_spectators_Å": ["Al1–F(l) 3.13", "Al1–F(l) 3.14", "Al1–P(l) 4.24"], "structure_Å": "Al1 0.00 0.00 1.83; C2 -0.07 -0.10 3.78; H3 0.34 -1.06 4.12; H4 -1.11 -0.02 4.13; H5 0.52 0.71 4.24; H6 -1.15 -1.63 1.41; Al(s) -1.70 1.14 -0.10; Al(s) 1.64 -1.23 -0.10; Co(s) -0.87 -1.23 -0.04; Co(s) 0.75 1.06 -0.14; F(l) -1.79 2.35 2.89; F(l) 2.81 -0.91 2.89; P(l) 2.45 3.46 2.06"}, "run_times": ["a search for a fragment's layers with the learned potential PET-MAD (96 atoms): 2,030 s on 16 vCPUs (AMD EPYC).", "anneals by molecular dynamics, and relaxations with a learned potential, and not DFT (76 atoms): 91 s on one shared H100.", "relaxations with a learned potential, and not DFT, 2 runs (76 to 82 atoms): 1 s each on one shared H100.", "rev-vdW-DF2 relaxation of a slab in our DFT code, 8 runs (76 to 82 atoms): 34 to 155 s each on 16 vCPUs (AMD EPYC, Intel Xeon).", "rev-vdW-DF2 single point on a slab in our DFT code, with a search for lower electronic states, 3 runs (76 to 82 atoms): 18 to 1,226 s each on 16 vCPUs (AMD EPYC, Intel Xeon).", "a search for a fragment's poses with the learned potential PET-MAD (70 atoms): 186 s on 16 vCPUs (AMD EPYC).", "a search for a fragment's poses among spectators with the learned potential PET-MAD (82 atoms): 360 s on 16 vCPUs (AMD EPYC).", "r²SCAN+rVV10 single point on a slab in our DFT code, with a search for lower electronic states, 2 runs (76 to 82 atoms): 81 to 135 s each on 16 vCPUs (AMD EPYC).", "optB88-vdW single point on a slab in our DFT code, with a search for lower electronic states, 2 runs (76 to 82 atoms): 33 to 42 s each on 16 vCPUs (AMD EPYC).", "RPBE single point on a slab in our DFT code, with a search for lower electronic states, 2 runs (76 to 82 atoms): 21 to 55 s each on 16 vCPUs (AMD EPYC, Intel Xeon).", "rev-vdW-DF2 force constants of an adsorbate by finite differences in our DFT code (82 atoms): 422 s on 16 vCPUs (Intel Xeon)."]}